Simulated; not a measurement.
{"formula": "Zr3Fe4Ge2", "space_group": "P-62m", "property": "magnetic ground state among collinear orders", "method": {"name": "r²SCAN", "program": "dft", "known_error": "On metals of V to Ni other than oxides and halides in our tests, it told rightly whether a magnet has a net moment or is an antiferromagnet in 82 of 96, made strong magnets' net moments 14% too large on average, and gave moments to 13 of 22 that have no magnetic order. Its competing phases and elements may have used any of our builds. Put on one zero, their energies agreed within 0.13 meV per atom in nine of ten, but about one magnetic run in fifty ended in another state."}, "notes": ["The moments are spins alone, and a site's is that within a sphere whose radius is about 0.4 of its atom's shortest bond.", "A label such as Fe1 counts that element's sites, in the structure's order.", "r²SCAN puts the magnetic metals Cr, Fe and Co too low in energy beside many of their compounds, so one that has been made can seem unstable, most of all where that element is among its competing phases.", "Plain r²SCAN's moments in the antiferromagnetic metals that we tested were about right where the measured ones are large, but 1 to 2 μB too high where those are about 2 μB or less. Plain r²SCAN also gives moments, small or large, to many metals that have no magnetic order."], "caution": "Some of these results are doubtful; see the notes after them.", "structure": {"cell": {"a": 6.782, "c": 3.639}, "sites": [["Zr", "3f", 0.407, 0, 0], ["Fe", "1a", 0, 0, 0], ["Fe", "3g", 0.7571, 0, 0.5], ["Ge", "2d", "1/3", "2/3", 0.5]], "relaxed_in": "r²SCAN", "starting_structure": "a calculated one from the Alexandria database"}, "values": {"magnetic_order": "antiferromagnetic", "kind_of_order_is_decided_in_this_method": true, "net_moment_μB_per_formula_unit": 0.0, "site_moments_μB": {"Zr": [0.26, -0.26, 0.13, -0.13], "Fe1": [2.67, -2.67], "Fe2": [2.73, -2.73, 2.66, -2.66]}, "list_of_orders": [{"order": "the ground state's order (spins opposed in none of the Fe1–Fe2 pairs at 2.46 Å and 2/3 of the Fe2–Fe2 pairs at 4.52 Å)", "energy_meV_per_magnetic_atom": -27}, {"order": "parallel spins", "energy_meV_per_magnetic_atom": 0}, {"order": "spins opposed in 1/3 of the Fe1–Fe2 pairs at 2.46 Å and 2/3 of the Fe2–Fe2 pairs at 4.52 Å", "energy_meV_per_magnetic_atom": 82}]}, "ground_state": {"method": "r²SCAN", "program": "dft", "energy_above_hull_meV_per_atom": 65}, "notes_on_the_results": {"notes": ["By their coarse meshes of k-points, the list's energies can be several meV off.", "Spins are parallel out to 3.64 Å, and opposed in 2/3 of the Fe2–Fe2 pairs at 4.54 Å and in none at 4.62 Å. The spins form (100) layers 1.4 to 3.0 Å apart, three up and three down.", "This is the lowest state found from ten collinear starts. The list's distances and energies, per Fe, are from rougher runs with fewer k-points, on the structure relaxed from parallel spins. With the two compared states relaxed and with the full k-points, this state lies 29 meV per Fe below parallel spins. The list leaves out further states, from +138 up."]}}